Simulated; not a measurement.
{"formula": "LaRh2Cu4", "space_group": "I4/mmm", "property": "magnetic ordering temperature, exchange couplings and magnons", "method": {"name": "r²SCAN linear response, with a classical Monte Carlo", "program": "The DFT code and UppASD 6.0.2"}, "notes": ["The spins are turned slightly, with all the electrons free to relax, and the energy is mapped on E = −Σ J e·e over pairs of unit vectors, so a positive J favours parallel spins.", "The Curie–Weiss temperature is much rougher than an ordering temperature, and can have the wrong sign where couplings compete.", "A coupling's neighbours are the number of such pairs that an atom of its first site has, on average.", "The remaining notes are on the crystal's structure and ground state.", "r²SCAN can give a metal moments that are too large, or that the real one lacks, and can choose the wrong order."], "caution": "Some of these results are doubtful; see the notes after them.", "structure": {"cell": {"a": 6.436, "c": 5.138}, "sites": [["La", "2a", 0, 0, 0], ["Rh", "4d", 0, 0.5, 0.25], ["Cu", "8h", 0.3087, 0.3087, 0]], "relaxed_in": "r²SCAN", "starting_structure": "a calculated one from the Alexandria database"}, "values": {"curie_temperature_K": 285, "mean_field_temperature_K": 540, "curie_weiss_temperature_K": 540, "model_keeps_the_order": true, "magnon_bandwidth_meV": 853, "mean_spins_with_what_they_induce_μB": {"Rh": 0.66}, "chief_couplings": [{"pair": "Rh–Rh", "distance_Å": 2.57, "neighbours": 2, "J_meV": 57.7}, {"pair": "Rh–Rh", "distance_Å": 4.55, "neighbours": 4, "J_meV": 4.0}, {"pair": "Rh–Rh", "distance_Å": 5.14, "neighbours": 2, "J_meV": -3.2}, {"pair": "Rh–Rh", "distance_Å": 7.71, "neighbours": 2, "J_meV": 2.4}]}, "ground_state": {"method": "r²SCAN", "program": "dft", "energy_above_hull_meV_per_atom": 111, "magnetic_order": "ferromagnetic"}, "notes_on_the_results": {"notes": ["In this calculation it is a metal.", "All of one atom's couplings add up to: Rh +139 meV. The model fades them out between 12 and 24 Å, and each sum is of the faded ones, though the chief couplings are given whole.", "In the model this order is stable against every small turn, so no spiral, canting or other order lies lower.", "Moments this small change their size as they turn, which the model leaves out, so the temperatures may be wrong by a factor of two or more.", "The magnons are from linear spin-wave theory without anisotropy, and the stiffness D of ħω = Dq² is 505 meV Å², the geometric mean of three principal values that run from 240 to 2200. That is an exchange stiffness A of 2.5 pJ/m. But the long waves depend too much on distant couplings for that to be given as a value. The higher magnons would be broadened by the electrons' spin flips. The model holds these small moments at a fixed size, so its magnons may be far off.", "The response is on a k-mesh of 1,000 points, with a smearing of 0.1 eV.", "A metal's distant couplings converge slowly. In our test on 142 metals of up to 16 atoms, by the force theorem, a k-mesh 1.5 times as fine, with the couplings faded out by 36 Å, changed the mean-field temperature by a median 1%. It changed those stiffnesses and magnon speeds that we would give as values by a median 3%, and one in ten by over 14%, and it reversed the order's stability against small turns in 9 of the metals.", "The remaining notes are on the crystal's structure and ground state.", "The ground state leaves out spin–orbit coupling, which is strong on Rh, and can change or remove the moments, and with them the order and any gap."]}, "run_times": {"this_property": ["r²SCAN single point (7 atoms, 192 k-points, spin-polarised, light settings): 7 s on 4 vCPUs (Intel Xeon).", "r²SCAN single point with exchange couplings (7 atoms, 10×10×10 k-mesh, spin-polarised): 4.2 min on 8 vCPUs (Intel Xeon).", "UppASD, classical Heisenberg Monte Carlo temperature scan with the model's ground state and spin waves (2 spins and 1,066 couplings per cell, supercells of some thousands of spins): 6.8 min on 2 vCPUs (AMD EPYC).", "Together these used 48 vCPU-minutes."]}}